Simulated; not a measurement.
{"formula": "Zr4Ta2Ga3C3", "space_group": "C2/c", "property": "electric field gradients and quadrupole couplings", "method": {"name": "r²SCAN", "program": "dft", "known_error": "In our tests on 74 crystals, 83 quadrupole couplings of various elements lay typically 10% from the measured ones, and within 25% four times in five, though small ones can be far off."}, "notes": ["The gradients are for atoms at rest. Vzz is the tensor's principal value of largest size. A coupling is the size of eQVzz/h, for the isotope's tabulated quadrupole moment Q (Stone, IAEA, INDC(NDS)-0833, 2021). A site's number counts its element's sites in the structure's order.", "Spin–orbit coupling is left out, which can move the gradients at and beside Ta. In our tests it moved some heavy elements' by next to nothing, and Bi's in Bi₂Se₃ by over half."], "caution": "Some of these results are doubtful; see the notes after them.", "structure": {"cell": {"a": 9.779, "b": 5.651, "c": 14.145, "beta": 103.37}, "sites": [["Zr", "8f", 0.1155, 0.0784, 0.0959], ["Zr", "8f", 0.2153, 0.0861, 0.4041], ["Ta", "8f", 0.059, 0.4141, 0.9189], ["Ga", "4e", 0, 0.8688, 0.25], ["Ga", "8f", 0.1431, 0.4398, 0.2485], ["C", "4c", 0.25, 0.25, 0], ["C", "8f", 0.0812, 0.2563, 0.5001]], "relaxed_in": "r²SCAN", "starting_structure": "a calculated one from the Open Quantum Materials Database"}, "values": {"sites": {"Zr1": {"Vzz_1e21_V_per_m2": 2.19, "asymmetry": 0.39, "isotope": "91Zr", "quadrupole_coupling_size_MHz": 9.31, "highest_NQR_line_MHz": 2.72}, "Zr2": {"Vzz_1e21_V_per_m2": 2.22, "asymmetry": 0.44, "isotope": "91Zr", "quadrupole_coupling_size_MHz": 9.43, "highest_NQR_line_MHz": 2.73}, "Ta": {"Vzz_1e21_V_per_m2": 6.51, "asymmetry": 0.23, "isotope": "181Ta", "quadrupole_coupling_size_MHz": 499, "highest_NQR_line_MHz": 106}, "Ga1": {"Vzz_1e21_V_per_m2": -14.8, "asymmetry": 0.41, "Vzz_axis": "at 89° to its shortest bond (to Ga)", "isotope": "69Ga", "quadrupole_coupling_size_MHz": 61.3, "highest_NQR_line_MHz": 31.5}, "Ga2": {"Vzz_1e21_V_per_m2": -14.7, "asymmetry": 0.36, "Vzz_axis": "at 90° to its shortest bond (to Ga)", "isotope": "69Ga", "quadrupole_coupling_size_MHz": 60.7, "highest_NQR_line_MHz": 31.0}, "C1": {"Vzz_1e21_V_per_m2": -0.64, "asymmetry": 0.66}, "C2": {"Vzz_1e21_V_per_m2": 0.35, "asymmetry": 0.1}}}, "ground_state": {"method": "r²SCAN", "program": "dft", "energy_above_hull_meV_per_atom": 0, "magnetic_order": "none"}, "notes_on_the_results": {"notes": ["By Löwdin's projections, Ga1's p orbital along the axis of Vzz holds 1.04 electrons, and the two across it 0.67 each on average; Ga2's p orbital along the axis of Vzz holds 1.04 electrons, and the two across it 0.67 each on average. These counts move charge from anions to cations, so they compare only between sites with like neighbours, and to about 0.03 electron. In our tests such counts followed large changes of a gradient, but not always those of about 10%.", "At Zr1, Zr2, Ta, C1 and C2, a coarser mesh of k-points may change the gradient by up to a quarter, or by 0.04 × 10²¹ V/m² where it is small."]}, "run_times": {"this_property": ["r²SCAN single point with electric field gradients, 2 runs (24 atoms): 47 s (243 k-points) and 68 s (484 k-points) on 16 vCPUs (Intel Xeon).", "r²SCAN single point (24 atoms, 243 k-points): 30 s on 16 vCPUs (AMD EPYC).", "Together these used 39 vCPU-minutes."]}}